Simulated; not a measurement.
{"formula": "CdGeP2", "space_group": "I-42d", "property": "Seebeck coefficient against doping and temperature", "of": {"carriers": "electrons"}, "method": {"name": "Boltzmann equation at a constant relaxation time, on HSE06's bands with spin–orbit coupling, as our own script fitted them to its levels and r²SCAN's", "program": "The DFT code and BoltzTraP2 26.3.1", "known_error": "In our only tests with gaps over 1 eV in r²SCAN, on three oxides and TiCoSb, whose gaps reach 2.2 eV, it fell short of all 14 measured coefficients, typically by a third."}, "notes": ["BoltzTraP2 interpolated the bands from 184 k-points that symmetry leaves distinct, and misses further points near the edges by about 2 meV.", "Each mass is that of one parabolic band with as many electrons and the same conductivity or Seebeck coefficient.", "The values without an axis are for grains of all orientations side by side.", "While one sign of carrier conducts, the coefficient depends on how the relaxation time changes with energy, and not on its length. The second set of values has scattering in proportion to the density of states, which in doped crystals missed measurements by more, nearly always falling short, and sometimes had the wrong sign.", "Doping only moves the Fermi level in the static crystal's bands, which is crude at 10²¹ per cm³. Phonon drag and polarons are left out, and whether the crystal can be so doped or so heated isn't calculated.", "The remaining notes are on the crystal's structure and ground state.", "The gap in r²SCAN is typically 20 to 30% too narrow, by our tests."], "caution": "Some of these results are doubtful; see the notes after them.", "values": {"net_doping_per_cm3": [1e+18, 1e+19, 1e+20, 1e+21], "seebeck_coefficient_microvolt_per_K": {"300 K": [-221, -78, -94, null], "600 K": [-349, -197, -169, -93], "900 K": [-513, -339, -233, -125]}, "seebeck_coefficient_with_scattering_by_density_of_states_microvolt_per_K": {"300 K": [-170, -38, 60, null], "600 K": [-257, -85, 40, -1], "900 K": [-344, -158, -10, 21]}, "seebeck_coefficient_by_axis_microvolt_per_K": {"a": {"300 K": [-221, -78, -98, null], "600 K": [-351, -201, -173, -92], "900 K": [-519, -344, -236, -124]}, "c": {"300 K": [-220, -77, -87, null], "600 K": [-344, -190, -161, -96], "900 K": [-503, -329, -227, -126]}}, "conductivity_over_relaxation_time_1e18_per_ohm_m_s": {"300 K": [0.23, 2.0, 12, null], "600 K": [0.19, 1.7, 11, 74], "900 K": [0.13, 1.2, 9.4, 66]}, "conductivity_over_relaxation_time_by_axis_1e18_per_ohm_m_s": {"a": {"300 K": [0.22, 1.9, 12, null], "600 K": [0.18, 1.6, 11, 75], "900 K": [0.13, 1.2, 9.5, 67]}, "c": {"300 K": [0.25, 2.2, 12, null], "600 K": [0.21, 1.8, 11, 71], "900 K": [0.14, 1.3, 9.3, 63]}}, "undoped_seebeck_coefficient_microvolt_per_K": {"900 K": -474}, "undoped_seebeck_coefficient_with_scattering_by_density_of_states_microvolt_per_K": {"900 K": -901}, "undoped_seebeck_coefficient_by_axis_microvolt_per_K": {"a": {"900 K": -490}, "c": {"900 K": -444}}, "undoped_conductivity_over_relaxation_time_1e18_per_ohm_m_s": {"900 K": 0.00011}, "undoped_conductivity_over_relaxation_time_by_axis_1e18_per_ohm_m_s": {"a": {"900 K": 0.0001}, "c": {"900 K": 0.00011}}, "undoped_carriers_of_each_sign_per_cm3": {"900 K": 580000000000000.0}, "fermi_level_above_the_conduction_band_bottom_eV": {"300 K": [0.01, 0.13, 0.32, null], "600 K": [-0.06, 0.09, 0.27, 0.49], "900 K": [-0.19, 0.0, 0.21, 0.46]}, "conductivity_mass_in_electron_masses": {"300 K": [0.12, 0.14, 0.24, null], "600 K": [0.15, 0.17, 0.26, 0.38], "900 K": [0.21, 0.23, 0.3, 0.43]}, "seebeck_mass_in_electron_masses": {"300 K": [0.11, 0.13, 0.72, null], "600 K": [0.16, 0.22, 0.79, 1.7], "900 K": [0.39, 0.46, 0.92, 1.6]}, "highest_power_factor_over_relaxation_time_1e10_W_per_m_K2_s": {"300 K": 22, "600 K": 65, "900 K": 100}, "doping_at_that_power_factor_per_cm3": {"300 K": 7e+20, "600 K": 8e+20, "900 K": 8e+20}, "seebeck_coefficient_at_that_power_factor_microvolt_per_K": {"300 K": -60, "600 K": -103, "900 K": -135}, "with_a_coefficient_of_at_least_100_microvolt_per_K": {"highest_power_factor_over_relaxation_time_1e10_W_per_m_K2_s": {"300 K": 1.3}, "doping_at_that_power_factor_per_cm3": {"300 K": 4e+18}, "seebeck_coefficient_at_that_power_factor_microvolt_per_K": {"300 K": -129}}, "gap_of_these_bands_eV": 1.68}, "structure": {"cell": {"a": 5.76, "c": 10.828}, "sites": [["Cd", "4a", 0, 0, 0], ["Ge", "4b", 0, 0, 0.5], ["P", "8d", 0.2834, 0.25, 0.125]], "relaxed_in": "r²SCAN", "starting_structure": "a measured one from the Crystallography Open Database"}, "ground_state": {"method": "r²SCAN", "program": "dft", "energy_above_hull_meV_per_atom": 0, "magnetic_order": "none"}, "notes_on_the_results": {"notes": ["The bands are r²SCAN's, corrected by a fit to HSE06's own levels at 42 k-points. Near the edges the fit misses a point that is left out of it by about 3 meV, on average.", "The bands have a gap of 1.68 eV, against a gap of 1.25 eV in r²SCAN with spin–orbit coupling.", "Within 0.3 eV of their bottom, the conduction bands have minima at Γ (one valley) and at the zone-boundary point k = (0.5, 0.5, 0) (2 valleys, shared by 2 bands, 0.28 eV higher). Here k is in the reciprocal axes of the conventional cell. Valleys with a barrier of under 15 meV between them count as one.", "The undoped values hang on the gap, and the coefficient above all on the assumption that electrons and holes have the same relaxation time. At 900 K they hold only for a perfect crystal, since a real one's defects can outnumber so few carriers. At 900 K the coefficient can be tens of μV/K off, since the sums count no state over 18 kT from the Fermi level. At 300 and 600 K the gap is too wide for the sums to give them.", "A null Seebeck coefficient at one doping is where the Fermi level would lie over 0.5 eV beyond the gap, which wasn't calculated.", "The highest power factor is sought among the dopings of 10¹⁷ to 10²¹ per cm³ that give the coefficient the carriers' own sign, and leave the Fermi level within 0.5 eV of the gap. At 300 K its coefficient is under 100 μV/K in size, so the carriers' own conduction of heat would leave a poor thermoelectric."]}, "run_times": {"this_property": ["r²SCAN+SOC single point with band energies, 4 runs (8 atoms, 75 k-points): from 12 s (bands at 25 k-points) to 79 s (bands at 94 k-points) on 16 vCPUs, summing to 2.3 min.", "r²SCAN+SOC single point with band energies (8 atoms, 75 k-points, bands at 6 k-points): 29 s on 4 vCPUs (AMD EPYC).", "Gaussian-process model of a hybrid's correction to the bands, 3 runs: 1 s each on 4 vCPUs (Intel Xeon), summing to 3 s.", "HSE06+SOC single point with band energies, 2 runs (8 atoms, 3×3×3 k-mesh, light settings): 3.0 min (bands at 16 k-points) and 3.6 min (bands at 20 k-points) on 16 vCPUs (AMD EPYC).", "BoltzTraP2, band interpolation and Boltzmann transport (8 atoms, 16 bands, 184 irreducible k-points): 12 s on 4 vCPUs (Intel Xeon).", "BoltzTraP2, band interpolation and search for valleys (8 atoms, 16 bands, 184 irreducible k-points): 10 s on 4 vCPUs (Intel Xeon).", "Together these used 2.4 vCPU-hours."]}}